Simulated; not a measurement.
{"material": "amorphous Al₇₂Zr₂₈ oxynitride with 11% N", "family": "amorphous high-κ oxides", "design": {"base": "Al", "second": "Zr", "second_percent": 28, "third": null, "third_percent": 0, "fourth": null, "fourth_percent": 0, "nitrogen": 11}, "nominal_atomic_percent": {"Al": 28.19, "N": 6.69, "O": 54.16, "Zr": 10.96}, "method": "One cell of this glass, which learned potentials quenched from the melt and DFT then relaxed. One cell's values scatter about the glass's. Springs kept the hot anions from pairing. So fast a quench leaves more disorder than a real glass has, and the composition may really crystallise or unmix. VASP then calculated the cells in r²SCAN+rVV10 at one k-point, without spin. A cell counts as relaxed if no force is over 0.15 eV/Å. A learned potential proposes how the ions follow a strain or a field, and directions in which it slides are pinned. That can leave one cell's modulus a fifth too high. The moduli are Voigt's averages, an upper bound. Neighbours are counted within 1.32 times the cation's usual distance to its three nearest anions, and their means are over the cations. The mean bond length averages each kind of bond's median. The formation energy is from the elements' crystals and molecules, whose runs had their own cutoff and k-meshes, with no correction. The electrons' responses are plain r²SCAN's. The spectrum is of independent electrons on a finer mesh, with the empty bands raised by HSE06's shift. Tauc's line is fitted where α is 30,000 to 200,000 per cm, and no gap is given where it ends well below the cells' lowest transitions. The index is at 633 nm, from ε∞ in a finite field, with that spectrum's dispersion.", "check_against_measurements": {"summary": "Against measurements on dense films and bulk glasses of oxides and oxynitrides, this method's mean error, and its root-mean-square error in a change, were: density 1% low and 5% (45 cases); Young's modulus 18% low and 21% (29 cases); index 1% high and 3% (34 cases); dielectric constant κ 3% low and 37% (76 cases); Tauc gap 13% low and 23% (31 cases, and 1 with no value). Over amorphous materials of all sorts, they were 1% high and 2% for 50 bond lengths, and 1% high and 13% for 53 coordination numbers. No formation energy or thermal conductivity was compared.", "properties": {"density": {"bar": "met", "least_change_taken_as_resolved": "12%"}, "Young's modulus": {"bar": "missed, with an error in a change of 21% (23% among films), against a bar of 11% and 64% for predicting no change", "least_change_taken_as_resolved": "26%"}, "refractive index": {"bar": "missed, with an error in a change of 4.1% among films, against a bar of 3.5% and 19% for predicting no change", "least_change_taken_as_resolved": "7%"}, "dielectric constant κ": {"bar": "missed, with an error in a change of 37% (45% among films), against a bar of 15% and 90% for predicting no change", "least_change_taken_as_resolved": "57%"}, "Tauc gap": {"bar": "missed, with an error in a change of 23%, against a bar of 9% and 39% for predicting no change", "least_change_taken_as_resolved": "26%"}, "mean bond length": {"bar": "missed, with an error in a change of 2.7% among films, against a bar of 2% and 22% for predicting no change", "least_change_taken_as_resolved": "4%"}, "mean coordination number": {"bar": "missed, with an error in a change of 13% (15% among films), against a bar of 10% and 69% for predicting no change", "least_change_taken_as_resolved": "17%"}}}, "atoms_in_the_cell": {"Al": 29, "N": 7, "O": 55, "Zr": 11}, "density_g_per_cm3": 3.875, "youngs_modulus_gpa": 147.072, "mean_coordination": 4.825, "mean_bond_length_angstrom": 1.93, "formation_energy_ev_per_atom": -3.077, "bulk_modulus_gpa": 133.593, "shear_modulus_gpa": 55.857, "failures": [], "structure_from_the_learned_potential": {"cubic_cell_side_angstrom": 10.588, "positions_angstrom": {"Al": [[1.075, 6.518, 2.636], [9.792, 1.76, 4.988], [3.641, 2.88, 6.013], [0.51, 0.795, 7.853], [6.273, 3.417, 7.743], [0.913, 9.638, 3.138], [2.501, 8.789, 8.621], [10.012, 8.913, 8.017], [3.357, 5.812, 7.767], [10.538, 10.023, 0.011], [5.697, 8.86, 7.599], [4.507, 3.36, 2.82], [9.823, 4.535, 2.06], [2.929, 1.97, 9.551], [4.211, 10.505, 3.032], [2.089, 4.411, 3.97], [5.152, 0.059, 10.466], [7.717, 0.686, 6.892], [8.795, 2.085, 9.178], [5.036, 5.377, 5.35], [2.008, 0.334, 5.247], [4.597, 4.481, 10.317], [8.634, 9.098, 2.303], [6.602, 2.932, 0.504], [9.211, 7.071, 0.079], [9.628, 8.175, 5.022], [7.314, 6.565, 6.721], [4.518, 0.64, 7.354], [10.405, 6.312, 7.688]], "N": [[7.54, 6.409, 0.291], [0.167, 3.283, 1.035], [5.429, 4.177, 1.408], [0.543, 1.035, 6.027], [0.844, 9.796, 8.917], [8.053, 1.217, 5.199], [10.511, 7.945, 6.587]], "O": [[9.808, 7.403, 9.047], [5.9, 3.675, 9.454], [0.582, 4.981, 8.734], [6.149, 10.491, 7.114], [3.877, 9.378, 7.576], [2.163, 7.173, 7.839], [1.997, 1.86, 8.098], [4.281, 10.009, 1.316], [4.448, 3.868, 4.621], [8.031, 0.129, 2.272], [10.217, 2.327, 8.253], [5.123, 7.006, 1.298], [9.445, 8.714, 0.746], [8.17, 7.141, 5.179], [2.3, 1.323, 0.426], [7.549, 2.693, 2.313], [0.452, 4.741, 3.327], [1.65, 9.189, 4.859], [5.06, 2.424, 6.989], [7.364, 7.959, 2.697], [10.259, 1.894, 3.259], [10.28, 6.014, 1.115], [2.427, 6.148, 3.91], [8.303, 3.06, 10.543], [1.438, 8.241, 2.221], [9.363, 0.724, 10.224], [2.759, 3.492, 2.592], [0.034, 6.98, 4.125], [3.987, 8.632, 3.407], [3.031, 3.693, 10.102], [4.269, 0.922, 9.146], [6.838, 7.473, 8.164], [4.828, 1.667, 3.067], [3.007, 4.137, 7.307], [5.911, 7.901, 6.06], [0.746, 5.469, 6.188], [9.845, 3.455, 5.585], [7.56, 2.18, 7.924], [2.035, 3.183, 5.204], [2.234, 6.041, 1.199], [6.253, 4.986, 6.644], [3.492, 0.991, 5.895], [0.351, 0.06, 1.634], [8.482, 5.081, 3.083], [5.764, 10.19, 3.986], [5.795, 9.233, 9.57], [9.766, 9.328, 3.684], [8.849, 5.623, 7.035], [5.729, 6.1, 3.923], [2.333, 0.4, 3.395], [6.25, 1.252, 0.409], [3.781, 6.343, 6.125], [3.18, 8.34, 10.141], [8.983, 10.295, 7.665], [4.433, 5.912, 9.226]], "Zr": [[9.108, 1.69, 1.452], [6.9, 1.207, 3.586], [1.517, 1.922, 2.055], [0.909, 3.433, 6.999], [5.857, 8.176, 4.109], [5.927, 7.268, 9.987], [1.839, 7.288, 5.615], [9.521, 5.334, 4.985], [3.364, 7.995, 1.441], [6.751, 5.83, 2.092], [1.277, 4.715, 0.007]]}}, "structure_relaxed_by_dft": {"cubic_cell_side_angstrom": 10.58, "positions_angstrom": {"Al": [[1.064, 6.511, 2.632], [9.789, 1.751, 4.984], [3.644, 2.875, 6.002], [0.527, 0.793, 7.841], [6.276, 3.422, 7.733], [0.915, 9.631, 3.131], [2.493, 8.782, 8.618], [9.995, 8.903, 8.011], [3.355, 5.809, 7.763], [10.537, 10.017, 0.01], [5.689, 8.857, 7.608], [4.5, 3.359, 2.813], [9.818, 4.525, 2.076], [2.924, 1.971, 9.536], [4.207, 10.497, 3.036], [2.092, 4.404, 3.969], [5.146, 0.058, 10.465], [7.705, 0.684, 6.888], [8.793, 2.079, 9.166], [5.027, 5.376, 5.343], [2.013, 0.328, 5.242], [4.589, 4.482, 10.304], [8.627, 9.097, 2.303], [6.595, 2.931, 0.494], [9.212, 7.064, 0.09], [9.626, 8.181, 5.02], [7.303, 6.572, 6.713], [4.511, 0.644, 7.349], [10.394, 6.308, 7.679]], "N": [[7.54, 6.39, 0.294], [0.158, 3.284, 1.032], [5.417, 4.174, 1.398], [0.539, 1.017, 6.017], [0.842, 9.791, 8.908], [8.045, 1.215, 5.191], [10.509, 7.934, 6.584]], "O": [[9.804, 7.387, 9.046], [5.891, 3.671, 9.442], [0.58, 4.969, 8.712], [6.139, 10.485, 7.111], [3.868, 9.378, 7.578], [2.156, 7.162, 7.839], [2.019, 1.858, 8.066], [4.277, 10.001, 1.318], [4.445, 3.867, 4.611], [8.023, 0.134, 2.277], [10.229, 2.317, 8.263], [5.119, 6.979, 1.299], [9.437, 8.709, 0.751], [8.164, 7.153, 5.178], [2.272, 1.329, 0.41], [7.546, 2.709, 2.305], [0.45, 4.731, 3.343], [1.657, 9.177, 4.848], [5.061, 2.424, 6.985], [7.356, 7.963, 2.691], [10.248, 1.892, 3.255], [10.281, 6.014, 1.14], [2.421, 6.142, 3.902], [8.293, 3.056, 10.524], [1.429, 8.233, 2.208], [9.356, 0.722, 10.219], [2.754, 3.493, 2.584], [0.03, 6.977, 4.122], [3.99, 8.622, 3.4], [3.023, 3.693, 10.086], [4.267, 0.923, 9.145], [6.837, 7.466, 8.172], [4.813, 1.666, 3.056], [3.016, 4.14, 7.288], [5.911, 7.896, 6.069], [0.746, 5.465, 6.181], [9.842, 3.441, 5.594], [7.565, 2.185, 7.908], [2.037, 3.172, 5.198], [2.241, 6.027, 1.203], [6.246, 4.985, 6.637], [3.499, 0.988, 5.88], [0.345, 0.068, 1.635], [8.477, 5.079, 3.093], [5.759, 10.185, 3.994], [5.801, 9.236, 9.566], [9.766, 9.324, 3.677], [8.838, 5.621, 7.022], [5.725, 6.098, 3.921], [2.334, 0.395, 3.39], [6.247, 1.251, 0.419], [3.779, 6.345, 6.121], [3.18, 8.334, 10.136], [8.956, 10.275, 7.665], [4.429, 5.913, 9.216]], "Zr": [[9.098, 1.696, 1.445], [6.889, 1.218, 3.581], [1.509, 1.924, 2.057], [0.909, 3.438, 6.995], [5.864, 8.176, 4.114], [5.926, 7.271, 9.986], [1.841, 7.277, 5.613], [9.51, 5.328, 4.984], [3.362, 7.983, 1.45], [6.746, 5.81, 2.092], [1.274, 4.711, 0.006]]}}, "run_times": ["melt and quench on the learned potential PET-MAD-S 1.6 (with VASP's single points, to correct its pressure), 6 runs (97 to 102 atoms): 4,695 to 5,170 s each on 4 vCPUs (Intel Xeon).", "r²SCAN+rVV10 relaxation in VASP, 6 runs (97 to 102 atoms): 161 to 334 s each on 16 vCPUs (AMD EPYC, Intel Xeon).", "r²SCAN response to a field in VASP, 4 runs (97 to 102 atoms): 630 to 1,302 s each on 16 vCPUs (AMD EPYC).", "r²SCAN+rVV10 force constants in VASP, 4 runs (97 to 102 atoms): 413 to 634 s each on 16 vCPUs (AMD EPYC, Intel Xeon).", "r²SCAN+rVV10 elastic constants in VASP, 6 runs (97 to 102 atoms): 449 to 1,032 s each on 16 vCPUs (AMD EPYC).", "HSE06 levels in VASP, 4 runs (97 to 102 atoms): 142 to 174 s each on 16 vCPUs (AMD EPYC).", "r²SCAN optical spectrum in VASP, 4 runs (97 to 102 atoms): 457 to 617 s each on 16 vCPUs (AMD EPYC)."]}